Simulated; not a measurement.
{"formula": "Mg7FeSi4O16", "space_group": "P-1", "property": "electronic permittivity and Born charges", "method": {"name": "HSE06 perturbation theory, with the ions held, on the structure from r²SCAN+U (U = 2.5 eV on Fe), in its magnetic order", "program": "dft", "known_error": "In our tests of HSE06 on 15 magnetic insulators, beside four in which it gave no value or didn't finish, the electronic permittivity was typically 6% from the measured one, and no crystal's mean error was much over 10%, except in two compounds of Eu, whose values were 20 and 51% too high."}, "notes": ["The indices and the reflectance, at normal incidence, hold well below the gap and above the vibrations, and the polarisability is by Clausius and Mossotti's relation. A single permittivity is a mean over directions, and the single index and the reflectance follow from the mean electronic permittivity. The principal indices are listed lowest first, and the birefringence is their spread.", "Tensors have x along a and y in the plane of a and b, and a Born tensor is that of the atom at its site's listed position, with a row for each direction of the field. An element's sites are numbered in the structure's order.", "The structure's stability wasn't tested in HSE06.", "The remaining notes are on the crystal's structure and ground state.", "In our tests on oxides, the gap in r²SCAN with a U missed measured ones by 0.5 eV on average, and was about as often too wide as too narrow.", "r²SCAN+U can choose the wrong magnetic order, or give one to a crystal that really has none."], "caution": "Some of these results are doubtful; see the notes after them.", "structure": {"cell": {"a": 4.771, "b": 5.98, "c": 10.219, "alpha": 89.87, "beta": 89.87, "gamma": 89.7}, "sites": [["Mg", "1a", 0, 0, 0], ["Mg", "1c", 0, 0.5, 0], ["Mg", "1f", 0.5, 0, 0.5], ["Mg", "2i", 0.0095, 0.7494, 0.2757], ["Mg", "2i", 0.493, 0.7506, 0.7784], ["Fe", "1h", 0.5, 0.5, 0.5], ["Si", "2i", 0.0721, 0.2463, 0.4035], ["Si", "2i", 0.4261, 0.2499, 0.9064], ["O", "2i", 0.2107, 0.2469, 0.5519], ["O", "2i", 0.2146, 0.4621, 0.3315], ["O", "2i", 0.2255, 0.029, 0.3367], ["O", "2i", 0.2348, 0.7502, 0.0909], ["O", "2i", 0.2676, 0.7542, 0.5954], ["O", "2i", 0.277, 0.0338, 0.8372], ["O", "2i", 0.2773, 0.249, 0.0531], ["O", "2i", 0.2779, 0.4679, 0.8376]], "relaxed_in": "r²SCAN+U (U = 2.5 eV on Fe)", "starting_structure": "a calculated one from the Materials Project"}, "values": {"electronic_permittivity": 2.77, "refractive_index": 1.66, "principal_refractive_indices": [1.64, 1.667, 1.688], "birefringence": 0.048, "reflectance_below_the_gap": 0.062, "electronic_polarisability_Å3_per_formula_unit": 25.9, "electronic_permittivity_tensor": [[2.85, 0.01, 0.01], [0.01, 2.78, 0.02], [0.01, 0.02, 2.69]], "born_charges_e": [{"site": "Mg1", "mean": 2.02, "tensor": [[2.24, 0, 0], [0.15, 2.01, -0.22], [-0.09, -0.27, 1.8]]}, {"site": "Mg2", "mean": 2.03, "tensor": [[2.24, 0, 0.02], [-0.14, 2.02, 0.25], [-0.08, 0.27, 1.83]]}, {"site": "Mg3", "mean": 2.02, "tensor": [[2.15, 0, 0.04], [-0.16, 2.21, -0.26], [0.11, -0.25, 1.69]]}, {"site": "Mg4", "mean": 2.16, "tensor": [[2.03, -0.04, -0.04], [0.02, 2.1, -0.05], [0.1, -0.03, 2.35]]}, {"site": "Mg5", "mean": 2.14, "tensor": [[1.95, 0.03, 0.01], [0.02, 2.1, 0.05], [-0.09, 0.03, 2.37]]}, {"site": "Fe", "mean": 2.07, "tensor": [[2.4, 0.02, -0.08], [0.2, 2.1, 0.4], [0.05, 0.43, 1.72]]}, {"site": "Si1", "mean": 2.93, "tensor": [[3.34, 0.12, 0.06], [-0.07, 2.93, 0.09], [-0.05, 0.08, 2.5]]}, {"site": "Si2", "mean": 2.92, "tensor": [[3.11, -0.01, 0.01], [0, 2.93, 0.01], [0.02, -0.02, 2.71]]}, {"site": "O1", "mean": -1.76, "tensor": [[-1.72, -0.14, -0.02], [-0.16, -1.7, 0.02], [-0.05, 0.01, -1.87]]}, {"site": "O2", "mean": -1.75, "tensor": [[-1.71, -0.08, -0.03], [-0.09, -1.83, 0.2], [-0.01, 0.16, -1.7]]}, {"site": "O3", "mean": -1.77, "tensor": [[-1.65, 0.01, 0.07], [0.12, -2.04, -0.25], [0.12, -0.24, -1.61]]}, {"site": "O4", "mean": -1.8, "tensor": [[-2.41, 0.01, -0.02], [0, -1.52, -0.01], [-0.01, 0.01, -1.47]]}, {"site": "O5", "mean": -1.84, "tensor": [[-2.51, 0.1, 0.09], [0.14, -1.62, -0.11], [0.07, -0.09, -1.38]]}, {"site": "O6", "mean": -1.76, "tensor": [[-1.63, -0.04, -0.08], [-0.1, -1.99, -0.25], [-0.11, -0.23, -1.67]]}, {"site": "O7", "mean": -1.77, "tensor": [[-1.66, 0, 0.06], [0, -1.57, -0.02], [0.13, 0, -2.07]]}, {"site": "O8", "mean": -1.76, "tensor": [[-1.63, 0.04, -0.09], [0.09, -1.97, 0.23], [-0.11, 0.24, -1.68]]}]}, "measured": ["Measured on Mg1.750Fe0.250SiO4 (alloy, olivine, Pnma): refractive index 1.6726 (single crystal, at 589 nm, middle principal value, natural crystal, Fe includes minor Mn, Abbe crystal refractometer).", "Measured on Mg1.750Fe0.250SiO4 (alloy, olivine, Pnma): refractive index 1.6562 (single crystal, at 589 nm, least principal value, natural crystal, Fe includes minor Mn, Abbe crystal refractometer).", "Measured on Mg1.750Fe0.250SiO4 (alloy, olivine, Pnma): refractive index 1.6921 (single crystal, at 589 nm, greatest principal value, natural crystal, Fe includes minor Mn, Abbe crystal refractometer)."], "ground_state": {"method": "r²SCAN+U", "program": "dft", "energy_above_hull_meV_per_atom": 1, "magnetic_order": "ferromagnetic", "kind_of_order_is_decided_in_this_method": false}, "notes_on_the_results": {"notes": ["Those differ slightly, which adds to the error of any difference between the runs, and can by itself fail a check.", "The field's k-mesh was a little too coarse. So HSE06's response is corrected by half of the change that PBEsol+U shows from that mesh to a converged one, since HSE06's electronic permittivity changed by about that share in our tests. Uncorrected, the mean electronic permittivity is 2.77.", "The remaining notes are on the crystal's structure and ground state.", "The magnetic order is undecided, since the lowest states are too close to rank with confidence.", "The gap depends on the order: in r²SCAN+U and on the same k-points, another state, with opposed spins and no net moment, has a gap that is 0.10 eV wider."]}, "run_times": {"this_property": ["HSE06 single point (28 atoms, 12 k-points, spin-polarised): 3.1 min on 16 vCPUs (AMD EPYC).", "HSE06 DFPT permittivity and Born charges with their ground state (28 atoms, 12 k-points, spin-polarised): 11 min on 32 vCPUs (Intel Xeon).", "PBEsol+U single point, 3 runs (28 atoms, spin-polarised): from 13 s (32 k-points) to 40 s (128 k-points) on 16 vCPUs (Intel Xeon), summing to 75 s.", "PBEsol+U search for the lowest filling of the orbitals (28 atoms, 12 k-points, spin-polarised, light settings): 36 s on 4 vCPUs (Intel Xeon).", "PBEsol+U single point with band energies, 2 runs (28 atoms, 128 k-points, spin-polarised): 35 s (bands at 29 k-points) and 61 s (bands at 139 k-points) on 16 vCPUs (Intel Xeon).", "PBEsol+U DFPT permittivity and Born charges with their ground state (28 atoms, 12 k-points, spin-polarised): 2.3 min on 16 vCPUs (Intel Xeon).", "PBEsol+U DFPT permittivity and Born charges with their ground state (28 atoms, 32 k-points, further k-points of its own for the field's response, spin-polarised): 7.0 min on 16 vCPUs (Intel Xeon).", "Together these used 10 vCPU-hours."]}}